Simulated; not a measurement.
{"formula": "SrFeIrO5", "space_group": "P-1", "property": "band gap", "method": {"name": "HSE06, without phonons or spin–orbit coupling", "program": "The DFT code (and the DFT code for the ground state's spin–orbit coupling)", "known_error": "In our tests on 44 magnetic insulators of 3d metals, HSE06 missed the measured gap, mostly an edge of absorption, by 0.7 eV on average, and was usually too wide."}, "notes": ["Whether the gap is direct is judged in the zone of the magnetic cell, which is twice as large as the crystal's primitive cell and folds its bands.", "Spin–orbit coupling, which is left out, may change this gap.", "An atomic sphere holds only a third to three quarters of a 4d or 5d ion's spin.", "The remaining notes are on the crystal's structure and ground state.", "The magnetic orders were compared without spin–orbit coupling, which is strong on Ir, and can change which is lowest.", "r²SCAN+U can choose the wrong magnetic order, or give one to a crystal that really has none."], "caution": "Some of these results are doubtful; see the notes after them.", "values": {"band_gap_eV": 1.43, "gap_type": "indirect", "least_direct_gap_eV": 1.49, "band_gap_with_spin_orbit_eV": null, "sizes_of_the_largest_moments_within_atomic_spheres_μB": {"Fe": 3.73, "Ir": 0.87, "O": 0.2}}, "structure": {"cell": {"a": 5.641, "b": 5.887, "c": 7.276, "alpha": 106.31, "beta": 100.65, "gamma": 108.7}, "sites": [["Sr", "2i", 0.3462, 0.6794, 0.2176], ["Fe", "2i", 0.3069, 0.6813, 0.7291], ["Ir", "1a", 0, 0, 0], ["Ir", "1b", 0, 0, 0.5], ["O", "2i", 0.0635, 0.9176, 0.2401], ["O", "2i", 0.0806, 0.692, 0.8846], ["O", "2i", 0.2534, 0.3444, 0.579], ["O", "2i", 0.2852, 0.8807, 0.5755], ["O", "2i", 0.3678, 0.2235, 0.0741]], "relaxed_in": "r²SCAN+U (U = 2.5 eV on Fe)", "starting_structure": "a calculated one from the Alexandria database"}, "ground_state": {"method": "r²SCAN+U", "program": "The DFT code, and the DFT code for spin–orbit coupling, in r²SCAN's locally collinear form", "energy_above_hull_meV_per_atom": 33, "band_gap_eV": 0.23, "band_gap_with_spin_orbit_eV": 0.26, "magnetic_order": "antiferromagnetic"}, "notes_on_the_results": {"notes": ["HSE06 can hold up moments and open a false gap in a compound of a 4d or 5d metal that is really a metal, as many ruthenates and molybdates are.", "HSE06 with spin–orbit coupling isn't set up here for magnets. The change that the coupling makes in r²SCAN+U would leave a gap of 1.44 eV, but what it does to this partly filled shell there needn't hold in HSE06.", "The remaining notes are on the crystal's structure and ground state.", "The crystal's relaxation began in space group C2/c with 16 atoms in the primitive cell, and didn't keep that symmetry.", "That build's U acts on slightly different orbitals, and its runs started from the ground state's moments, but not from its filling of the orbitals. The two runs' gaps are 0.26 eV with the coupling and 0.25 eV without it. The gap with the coupling is given as it stands, so its difference from the ground state's own gap includes the change of PAW data. The spins' common axis was held where it started, and another may be lower in energy.", "With spin–orbit coupling, Ir's spin density can point many ways within each atom, and r²SCAN has no unique form for that. The run with it takes the locally collinear form, which follows the spin's direction at each point. The gap and Ir's spin can depend strongly on that choice, and on the code. The projected form, which is the DFT code's default and takes only the spin along one axis, tends to give narrower gaps, and the multicollinear form wider ones. None is known to be the most accurate."]}, "run_times": {"this_property": ["HSE06 single point with band energies, 2 runs (32 atoms, 18 k-points, spin-polarised): 2.7 min (bands at 10 k-points) and 3.3 min (bands at 14 k-points) on 16 vCPUs (AMD EPYC)."]}}